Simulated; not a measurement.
{"title": "HCl breaking the last Si–O back bond of (*O)SiCl₃, with H₂O as the proton's relay, on α-quartz SiO₂(0001) with 9.7 geminal silanols per nm² (after 1 HCl)", "sort": "cleavage of the last back bond", "process": "chemical etching, by neutral molecules or atoms in a vacuum, with no ions, light or solvent", "equation": "(*O)SiCl₃ + HCl(g) + H₂O(g) → *OH + H₂O(g) + SiCl₄(g)", "notation": "A star marks an atom that is bound to the rest of the solid, a dot a dangling bond, and (g) one molecule or atom in the gas.", "surface": "α-quartz SiO₂(0001) with 9.7 geminal silanols per nm². On the reacting Si atom, Cl and Cl took the place of OH and OH. The surface had already been through (*O)₂SiCl₂ + HCl(g) → (*O)SiCl₃ + *OH. Each earlier step gave the lowest such product that a search found, whatever its barrier.", "molecules": ["HCl, hydrogen chloride", "H₂O, water"], "series": [{"series": "A molecule breaks one of a surface atom's bonds (the etchant: HCl; the surface: α-quartz SiO₂(0001) with 9.7 geminal silanols per nm²; the site: 1; the bond: to *O (a back bond); the atom's end groups: Cl₃; the atom's bonds to the solid: 1; the earlier steps: 1 × HCl)", "what_changes": "the proton's relay", "here": "H₂O"}, {"series": "A molecule breaks one of a surface atom's bonds (the etchant: HCl; the proton's relay: H₂O; the surface: α-quartz SiO₂(0001) with 9.7 geminal silanols per nm²; the site: 1; the atom's end groups at first: Cl₂; the kind of bond: one to the solid; the earlier steps' gas: HCl)", "what_changes": "the number of earlier steps on that atom", "here": "1, (*O)SiCl₃, bond to *O (a back bond)"}, {"series": "A molecule breaks one of a surface atom's bonds (the etchant: HX; the proton's relay: H₂O; the surface: α-quartz SiO₂(0001) with 9.7 geminal silanols per nm²; the site: 1; the bond: to *O (a back bond); the atom's end groups: X₃; the atom's bonds to the solid: 1; the earlier steps: 1 × HX)", "what_changes": "the halogen X", "here": "Cl"}], "method": {"slab": "The slab was cut from the bulk crystal, with five planes of Si. Its lowest layers are held at the bulk's places, and their cut bonds are capped with OH. Its top was annealed with the learned potential PET-MAD-S 1.6, and r²SCAN+rVV10 then chose among several forms. For this record DFT relaxed all but the 56 held atoms of the slab's 147 (Si₃₅H₂₇O₈₂Cl₃), in a periodic cell of 12.88 by 12.88 Å at 120° (1.44 nm²) that is 30 Å high. The cell's sides and the held atoms' places were set beforehand, with our DFT code, another plane-wave PAW code.", "dft": "Plane-wave PAW DFT in VASP 6.6.1, with a cutoff of 500 eV, the Γ point alone, Gaussian smearing of 0.01 eV and a dipole correction. Each gas is one molecule in a box, at the same cutoff. The PAW datasets are VASP's Cl_h, H_GW, O_GW_new and Si, whose projectors are applied in real space on slabs. Structures were converged on r²SCAN+rVV10's own forces, to 0.03 eV/Å unless a doubt says otherwise, by our optimiser, in which a learned potential only chooses the next point. Each energy is then a single point from a fresh start, with its total moment held at a whole number. Where a closed shell on a slab had orbitals that polarise easily, or a narrow gap, a start with opposed moments was tried too, and a triplet if that won, if the gap was narrow or, in r²SCAN+rVV10, if one atom had filled and empty levels close together. A molecule with a small gap was tried at other total moments. Other methods began from r²SCAN+rVV10's moments, and on a slab kept an open shell's total. The lowest state is given, and that search can miss a lower one. The values in HSE06-D3(BJ), rev-vdW-DF2 and RPBE are such single points on r²SCAN+rVV10's structures, and not those methods' own minima or saddles. RPBE has no dispersion term, so can put a state that dispersion binds, as it does a large adsorbed molecule, far too high. Short launches in RPBE start each run, seed its spins, and print the charges of r²SCAN+rVV10's orbitals, which they then hold still. Their energies and forces, of which VASP can warn, aren't used. HSE06's exact exchange is on VASP's coarser grid (PRECFOCK = Fast), which by an estimate puts about 1% of such cases off by 0.02 to 0.05 eV, or over 10% of a small value.", "search": "Paths were searched with the potential PET-MAD (PET-MAD-S 1.6, learned from r²SCAN without spin), with D3(BJ) added. From 1 choice of reacting atoms it relaxed 179 poses with the bonds half made, tried to climb from 26 of them to saddles, and drove the bonds from 16 other starts, and found 22 paths, repeats included. 5 of the lowest paths were then tried in DFT. The record gives one that runs downhill from the gas if there is one, and otherwise the lowest, preferring those without side reactions. Each saddle has a negative curvature in DFT, and was followed down on both sides. A lower path, or another reaction altogether, may exist. Any barrier between the gas and the path's start wasn't searched for in DFT. Beside those counts, a second search from 34 new starts, with another learned potential, offered DFT two further paths. The path that is given came from it. The lowest product was also sought by a second search, from new starts. Adsorbed forms were then sought again, by 240 relaxations on PET-MAD, this time also keeping those in which a proton passes to a base. DFT relaxed 2 of the new forms, which gave the adsorbed complex.", "clusters": "A value “on a cluster” is the slab's in HSE06-D3(BJ), plus the named method's less HSE06-D3(BJ)'s on H6Cl4O2Si2, which is cut from each structure around the reacting atoms, with H on its 3 cut bonds. A gas is its own cluster. Those runs are PySCF's, all-electron and scalar-relativistic (X2C), with density fitting and no counterpoise correction. The functionals are in x2c-TZVPPall with added diffuse functions, and the VV10 and rVV10 terms are evaluated on densities that were converged without them. CCSD(T) is on restricted Hartree–Fock orbitals in x2c-TZVPPall, with a frozen core, and without the empty natural orbitals that MP2 and HSE06 hardly fill. MP2 adds those orbitals and the step to x2c-QZVPPall with diffuse functions, without extrapolating. Whatever the cluster leaves out, such as most of a molecule's binding by dispersion, stays the hybrid's. As a test of the cut, the change from r²SCAN+rVV10 to HSE06-D3(BJ) in the barrier differs by 0.04 eV between cluster and slab, or 3% of that value. In six steps of deposition, ωB97M-V's values on a cluster lay a mean 0.07 eV (6%) from its values on the whole slab in our DFT code, mostly binding more, and 0.19 eV (25%) for one adsorption.", "zero_point_terms": "They are harmonic, from the vibrations of 11 atoms at and around the reacting bonds, with all the others held. DFT's are from central differences of 0.03 Å, which soften the turning of an X–H, so that a free H₂'s or HF's reads up to about 200i cm⁻¹. "}, "known_errors": ["Where 17 saddles from the same search were set against experiments, mostly for small molecules on silicon and metals, r²SCAN+rVV10's energy from the gas was off by 0.38 eV on average (70% of their mean size), and too low in 16. Against seven measured activation energies of eliminations from silanes, halodisilanes and germanes in the gas, r²SCAN+rVV10 with zero-point terms was off by 0.18 eV on average (8%), and missed our mark on the changes between like reactions (0.28 eV off, or about 100% of their mean size). On those molecules ωB97M-V (7%) and CCSD(T) (5%) met our marks. The highest step of one atom's removal didn't predict the measured activation energies of eight whole etches of Si and SiO₂, and missed our mark. Three of those, all by halogens or their atoms, had a stage for which no path to a stable product was found, and the other five were off by 0.8 eV on average (about 80%). These checks, and any counts of repeated searches, are from calculations in our DFT code, another code. The quickest 26 of 28 steps that were searched afresh in both codes had the same sort of outcome, though in one a search found only a part of the path. Their r²SCAN+rVV10 barriers and other energies differed by a mean 0.018 eV (under 2%), and by at most 0.05 eV but for two reaction energies (0.13 and 0.28 eV), whose searches probably found different products. The other 2 weren't compared.", "In a random 44 steps with a whole barrier, a harder search from another seed moved that by a mean 0.04 eV (3%), and lowered no highest saddle by over 0.05 eV, but in two it found only a barrier 0.3 or 0.5 eV (5 or 48%) higher. Of eight with a partial or stray path, it lowered one by 1.05 eV (75% of those barriers' mean). Of 11 with no barrier, it gave a saddle in one. ", "Energies are electronic ones, extrapolated to no smearing, with no zero-point, thermal or entropy terms and no spin–orbit coupling. They hold for this slab and coverage, and the slab's size wasn't varied for this case.", "A lower adsorbed form may still lie nearby. ", "A surface that earlier steps prepared may not be in its lowest form. "], "doubts": ["Some of these results are doubtful; see the notes after them."], "reacting_bonds": {"mechanism_searched": "The reacting Si atom gains Cl, and the O atom from which it parts gains H. The proton goes by way of H₂O, which takes it and gives up one of its own.", "site_and_mechanism": "by a relay", "bonds_to_form": ["Si85–Cl148", "O150–H149", "O78–H151"], "bonds_to_break": ["Cl148–H149", "O150–H151", "Si85–O78"]}, "outcome": "Three saddles were found on the path. The step's largest rise is from intermediate 3 to the products apart.", "values": [{"quantity": "barrier", "definition": "The energy of saddle 2 less that of the adsorbed complex. It's the path's largest rise from a minimum to a later saddle. The path itself starts 0.56 eV above the latter, and no barrier between those two was calculated.", "eV": {"r²SCAN+rVV10": 1.4, "CCSD(T) on a cluster": 1.45, "HSE06-D3(BJ)": 1.49, "rev-vdW-DF2": 1.35, "RPBE": 1.52, "ωB97M-V on a cluster": 1.44}, "agreement": "The slab's 3 methods with dispersion span 0.14 eV, or 10% of r²SCAN+rVV10's value.", "zero_point_term_to_add_eV": {"r²SCAN+rVV10": -0.19}}, {"quantity": "saddle's energy from the gas", "definition": "The energy of saddle 2 less that of the reactants apart. It's negative where the saddle lies below the gas's level.", "eV": {"r²SCAN+rVV10": 0.23, "CCSD(T) on a cluster": 0.57, "HSE06-D3(BJ)": 0.38, "rev-vdW-DF2": 0.24, "RPBE": 1.18, "ωB97M-V on a cluster": 0.44}, "agreement": "The slab's 3 methods with dispersion agree on the sign, and span 0.15 eV, or 65% of r²SCAN+rVV10's value. RPBE, without dispersion, has the same sign as r²SCAN+rVV10.", "zero_point_term_to_add_eV": {"r²SCAN+rVV10": 0.04}}, {"quantity": "reverse barrier", "definition": "The energy of saddle 2 less that of intermediate 3. It's the largest such rise on the way back from the path's end.", "eV": {"r²SCAN+rVV10": 1.66, "CCSD(T) on a cluster": 1.89, "HSE06-D3(BJ)": 1.77, "rev-vdW-DF2": 1.68, "RPBE": 2.62, "ωB97M-V on a cluster": 1.82}, "agreement": "The slab's 3 methods with dispersion span 0.11 eV, or 7% of r²SCAN+rVV10's value.", "zero_point_term_to_add_eV": {"r²SCAN+rVV10": -0.11}}, {"quantity": "largest rise", "definition": "Each method's own largest rise from one state to a later one, between the reactants and the products, among the states that it calculated. In r²SCAN+rVV10 it's from intermediate 3 to the products apart.", "eV": {"r²SCAN+rVV10": 1.52, "CCSD(T) on a cluster": 1.5, "HSE06-D3(BJ)": 1.49, "rev-vdW-DF2": 1.36, "RPBE": 1.52, "ωB97M-V on a cluster": 1.5}, "agreement": "The slab's 3 methods with dispersion span 0.16 eV, or 11% of r²SCAN+rVV10's value.", "zero_point_term_to_add_eV": {"r²SCAN+rVV10": -0.03}}, {"quantity": "adsorption energy", "definition": "The energy of the adsorbed complex less that of the reactants apart. It's negative where the gas binds, and includes a proton's move to a base. Only places near the reacting sites were searched.", "eV": {"r²SCAN+rVV10": -1.18, "CCSD(T) on a cluster": -0.88, "HSE06-D3(BJ)": -1.1, "rev-vdW-DF2": -1.1, "RPBE": -0.34, "ωB97M-V on a cluster": -1.0}, "agreement": "The slab's 3 methods with dispersion agree on the sign, and span 0.08 eV, or 7% of r²SCAN+rVV10's value. RPBE, without dispersion, has the same sign as r²SCAN+rVV10.", "zero_point_term_to_add_eV": {"r²SCAN+rVV10": 0.23}}, {"quantity": "reaction energy", "definition": "The energy of the products apart less that of the reactants apart. It's negative where the step releases energy. The surface after was relaxed from this path's end, and may not be in its lowest form.", "eV": {"r²SCAN+rVV10": 0.09, "CCSD(T) on a cluster": 0.17, "HSE06-D3(BJ)": 0.07, "rev-vdW-DF2": -0.08, "RPBE": -1.29, "ωB97M-V on a cluster": 0.12}, "agreement": "The slab's 3 methods with dispersion disagree on the sign, and span 0.17 eV. RPBE, without dispersion, has the opposite sign to r²SCAN+rVV10.", "zero_point_term_to_add_eV": {"r²SCAN+rVV10": 0.11}}, {"quantity": "reaction energy before anything leaves", "definition": "The energy of the path's end less that of the reactants apart.", "eV": {"r²SCAN+rVV10": -0.67, "CCSD(T) on a cluster": -0.39, "HSE06-D3(BJ)": -0.6, "rev-vdW-DF2": -0.73, "RPBE": -0.32, "ωB97M-V on a cluster": -0.56}, "agreement": "The slab's 3 methods with dispersion agree on the sign, and span 0.13 eV, or 19% of r²SCAN+rVV10's value. RPBE, without dispersion, has the same sign as r²SCAN+rVV10.", "zero_point_term_to_add_eV": {"r²SCAN+rVV10": 0.23}}, {"quantity": "desorption energy of what leaves", "definition": "The energy of the products apart less that of the path's end. It includes the surface's relaxation afterwards, and no barrier to it was searched for.", "eV": {"r²SCAN+rVV10": 0.76, "CCSD(T) on a cluster": 0.57, "HSE06-D3(BJ)": 0.67, "rev-vdW-DF2": 0.65, "RPBE": -0.97, "ωB97M-V on a cluster": 0.68}, "agreement": "The slab's 3 methods with dispersion agree on the sign, and span 0.11 eV, or 14% of r²SCAN+rVV10's value. RPBE, without dispersion, has the opposite sign to r²SCAN+rVV10.", "zero_point_term_to_add_eV": {"r²SCAN+rVV10": -0.11}}], "rate_constants": {"about": "log₁₀ of rates in s⁻¹ over one saddle at one site, by harmonic transition-state theory. Each takes its method's energies, and r²SCAN+rVV10's quantum vibrations of the atoms that the zero-point terms cover, with those under 50 cm⁻¹ raised to that. The spread is that of the methods with dispersion. It isn't the whole error, since tunnelling, other paths, anharmonic motion and the other atoms' entropy are left out. None is given where a barrier is too low for the theory, or from a molecule that the method binds by under 3kT. They haven't been checked against measurements, and aren't rates of growth or etching.", "tables": [{"of": "From the adsorbed complex over saddle 2. Another stretch of the step rises by more than this barrier, so the whole step can be slower.", "rates": [{"celsius": 25, "log10_per_second": {"r²SCAN+rVV10": -7.3, "CCSD(T) on a cluster": -8.0, "HSE06-D3(BJ)": -8.6, "rev-vdW-DF2": -6.3, "RPBE": -9.3, "ωB97M-V on a cluster": -7.9}, "spread_in_decades": 2.3}, {"celsius": 250, "log10_per_second": {"r²SCAN+rVV10": 1.9, "CCSD(T) on a cluster": 1.5, "HSE06-D3(BJ)": 1.1, "rev-vdW-DF2": 2.4, "RPBE": null, "ωB97M-V on a cluster": 1.5}, "spread_in_decades": 1.3}, {"celsius": 600, "log10_per_second": {"r²SCAN+rVV10": 6.9, "CCSD(T) on a cluster": 6.6, "HSE06-D3(BJ)": 6.4, "rev-vdW-DF2": 7.2, "RPBE": null, "ωB97M-V on a cluster": 6.6}, "spread_in_decades": 0.8}]}, {"of": "Backwards from intermediate 3 over saddle 2. The molecule can desorb instead, so this doesn't rank gases by how readily they react.", "rates": [{"celsius": 25, "log10_per_second": {"r²SCAN+rVV10": -14.4, "CCSD(T) on a cluster": -18.4, "HSE06-D3(BJ)": -16.4, "rev-vdW-DF2": -14.9, "RPBE": -30.8, "ωB97M-V on a cluster": -17.2}, "spread_in_decades": 4.0}, {"celsius": 250, "log10_per_second": {"r²SCAN+rVV10": -3.2, "CCSD(T) on a cluster": -5.4, "HSE06-D3(BJ)": -4.3, "rev-vdW-DF2": -3.4, "RPBE": null, "ωB97M-V on a cluster": -4.8}, "spread_in_decades": 2.2}, {"celsius": 600, "log10_per_second": {"r²SCAN+rVV10": 2.8, "CCSD(T) on a cluster": 1.5, "HSE06-D3(BJ)": 2.2, "rev-vdW-DF2": 2.7, "RPBE": null, "ωB97M-V on a cluster": 1.9}, "spread_in_decades": 1.3}]}]}, "notes": ["In the adsorbed complex a proton is already shared or has passed to a base, and no other bond has changed. That is the lowest state found before the highest saddle.", "Where two minima follow each other on the path, the saddle between them wasn't located. They can differ in conformation or in bonding.", "A separate search over sites and conformers found no product of this equation alone that lies more than 0.05 eV below this path's."], "states": {"about": "All of these are r²SCAN+rVV10's, unless a key names another method. An atom's number is its place in the cell, and a bonded neighbour is any atom within about 1.3 times the sum of the covalent radii, which at a saddle can be a mere contact. Energies count from the surface before the step, with any arriving gas far away. An imaginary wavenumber is from DFT's curvature along a direction that the optimiser's model gave, so its size is roughly a lower limit. Stiff vibrations are the harmonic ones above 1300 cm⁻¹, of the atoms around the reacting bonds alone. A slab's gap and edges are those of the whole thin slab at its k-points, surface states and underside included, so they aren't the material's own. Where a molecule has no bound empty level, its LUMO is a state of its box. The dipole is the whole cell's, and is positive where its positive end is on top. Bader's charges are from VASP's smooth valence density, in basins that critic2 found, and in tests lay up to 0.23 e from those of our DFT code (about 6% of Si's, and 10% of H's). ", "in_order": [{"state": "the surface before the step", "is": "a minimum", "lengths_Å": {"Si85–O78": 1.59}, "bonded_neighbours_Å": {"O78": "Si85 1.59, Si66 1.63", "Si85": "O78 1.59, Cl145 2.01, Cl144 2.04, Cl146 2.04"}, "bader_charges_e": {"O78": -1.62, "Si85": 3.01}, "gap_eV": {"r²SCAN+rVV10": 6.32, "HSE06-D3(BJ)": 7.48}, "band_edges_from_the_vacuum_eV": {"r²SCAN+rVV10": {"highest_filled": -8.04, "lowest_empty": -1.72}, "HSE06-D3(BJ)": {"highest_filled": -8.95, "lowest_empty": -1.47}}, "dipole_e_Å": 0.1, "angles_deg": {"Si85–O78–Si66": 166}}, {"state": "the first arriving gas", "is": "a molecule of HCl", "lengths_Å": {"Cl148–H149": 1.28}, "stiff_vibrations_per_cm": [2979], "bonded_neighbours_Å": {"Cl148": "H149 1.28", "H149": "Cl148 1.28"}, "bader_charges_e": {"Cl148": -0.3, "H149": 0.3}, "homo_lumo_gap_eV": {"r²SCAN+rVV10": 7.79, "HSE06-D3(BJ)": 8.3}}, {"state": "the second arriving gas", "is": "a molecule of H₂O", "lengths_Å": {"O150–H151": 0.96}, "stiff_vibrations_per_cm": [1629, 3778, 3882], "bonded_neighbours_Å": {"O150": "H151 0.96, H152 0.96", "H151": "O150 0.96"}, "bader_charges_e": {"O150": -1.25, "H151": 0.62}, "homo_lumo_gap_eV": {"r²SCAN+rVV10": 7.19, "HSE06-D3(BJ)": 7.95}}, {"state": "the adsorbed complex", "is": "a minimum off the path, the lowest that was found before the step's heavy atoms react, which may lie at another site", "energy_eV": -1.18, "lengths_Å": {"O150–H149": 1.07, "Cl148–H149": 1.77, "O150–H151": 1.0, "H152–O121": 1.6, "Cl148–H140": 1.99}, "stiff_vibrations_per_cm": [1669, 1689, 2158, 2816, 3077], "bonded_neighbours_Å": {"O121": "H127 0.99, Si87 1.64", "H140": "O134 1.00", "Cl148": "none", "H149": "O150 1.07", "O150": "H151 1.00, H152 1.02, H149 1.07", "H151": "O150 1.00", "H152": "O150 1.02"}, "bader_charges_e": {"O121": -1.49, "H140": 0.66, "Cl148": -0.68, "H149": 0.64, "O150": -1.31, "H151": 0.7, "H152": 0.69, "sum over the atoms from the gas": 0.03}, "gap_eV": {"r²SCAN+rVV10": 5.75, "HSE06-D3(BJ)": 6.64}, "dipole_e_Å": -0.27}, {"state": "the path's start", "is": "a minimum", "energy_eV": -0.62, "lengths_Å": {"Si85–Cl148": 6.51, "O150–H149": 1.77, "O78–H151": 4.67, "Cl148–H149": 1.31, "O150–H151": 0.97, "Si85–O78": 1.59}}, {"state": "saddle 1", "is": "a saddle", "energy_eV": 0.09, "lengths_Å": {"Si85–Cl148": 4.53, "O150–H149": 1.79, "O78–H151": 3.68, "Cl148–H149": 1.31, "O150–H151": 0.97, "Si85–O78": 1.61}, "angles_deg": {"H149–Cl148–Si85": 32, "O78–Si85–Cl148": 131, "Cl148–H149–O150": 172, "H151–O150–H149": 94, "O150–H151–O78": 54, "Si85–O78–H151": 69}, "stiff_vibrations_per_cm": [1646, 2475, 3509, 3542], "bonded_neighbours_Å": {"O78": "Si85 1.61, Si66 1.66", "Si85": "O78 1.61, Cl146 2.04, Cl144 2.05, Cl145 2.06", "Cl148": "H149 1.31", "H149": "Cl148 1.31", "O150": "H151 0.97, H152 0.98", "H151": "O150 0.97"}, "bader_charges_e": {"O78": -1.61, "Si85": 3.0, "Cl148": -0.41, "H149": 0.37, "O150": -1.34, "H151": 0.66}, "gap_eV": {"r²SCAN+rVV10": 5.51, "HSE06-D3(BJ)": 6.47}, "dipole_e_Å": -0.27}, {"state": "intermediate 1", "is": "a minimum", "energy_eV": -0.42, "lengths_Å": {"Si85–Cl148": 4.35, "O150–H149": 3.26, "O78–H151": 2.92, "Cl148–H149": 1.28, "O150–H151": 0.98, "Si85–O78": 1.64}, "other_bonds_since_the_reactants": "Si85–O150 formed"}, {"state": "intermediate 2", "is": "a minimum", "energy_eV": -0.72, "lengths_Å": {"Si85–Cl148": 5.25, "O150–H149": 5.73, "O78–H151": 2.28, "Cl148–H149": 1.29, "O150–H151": 0.99, "Si85–O78": 1.66}, "other_bonds_since_the_reactants": "Si85–O150 formed"}, {"state": "saddle 2", "is": "a saddle", "energy_eV": 0.23, "lengths_Å": {"Si85–Cl148": 5.18, "O150–H149": 5.86, "O78–H151": 1.22, "Cl148–H149": 1.29, "O150–H151": 1.21, "Si85–O78": 1.89}, "angles_deg": {"H149–Cl148–Si85": 70, "O78–Si85–Cl148": 103, "Cl148–H149–O150": 110, "H151–O150–H149": 86, "O150–H151–O78": 124, "Si85–O78–H151": 76}, "imaginary_wavenumber_per_cm": 1149, "stiff_vibrations_per_cm": [1961, 2795, 2930], "bonded_neighbours_Å": {"O78": "H151 1.22, Si66 1.65, Si85 1.89", "Si85": "O150 1.71, O78 1.89, Cl146 2.07, Cl144 2.08, Cl145 2.14", "Cl148": "H149 1.29", "H149": "Cl148 1.29", "O150": "H152 1.01, H151 1.21, Si85 1.71", "H151": "O150 1.21, O78 1.22"}, "bader_charges_e": {"O78": -1.55, "Si85": 3.01, "Cl148": -0.34, "H149": 0.35, "O150": -1.47, "H151": 0.67}, "gap_eV": {"r²SCAN+rVV10": 5.78, "HSE06-D3(BJ)": 6.71}, "dipole_e_Å": -0.16}, {"state": "intermediate 3", "is": "a minimum", "energy_eV": -1.43, "lengths_Å": {"Si85–Cl148": 4.46, "O150–H149": 5.19, "O78–H151": 0.97, "Cl148–H149": 1.3, "O150–H151": 2.95, "Si85–O78": 3.91}, "stiff_vibrations_per_cm": [2663, 3223, 3573], "bonded_neighbours_Å": {"O78": "H151 0.97, Si66 1.61", "Si85": "O150 1.62, Cl145 2.02, Cl144 2.02, Cl146 2.03", "Cl148": "H149 1.30", "H149": "Cl148 1.30", "O150": "H152 0.99, Si85 1.62", "H151": "O78 0.97"}, "bader_charges_e": {"O78": -1.5, "Si85": 3.0, "Cl148": -0.36, "H149": 0.36, "O150": -1.5, "H151": 0.69}, "gap_eV": {"r²SCAN+rVV10": 6.3, "HSE06-D3(BJ)": 7.43}, "dipole_e_Å": -0.1, "other_bonds_since_the_reactants": "Si85–O150 formed"}, {"state": "intermediate 4", "is": "a minimum", "energy_eV": -1.37, "lengths_Å": {"Si85–Cl148": 3.91, "O150–H149": 1.7, "O78–H151": 0.98, "Cl148–H149": 1.33, "O150–H151": 3.05, "Si85–O78": 4.55}, "other_bonds_since_the_reactants": "Si85–O150 formed"}, {"state": "saddle 3", "is": "a saddle", "energy_eV": -0.64, "lengths_Å": {"Si85–Cl148": 2.58, "O150–H149": 0.98, "O78–H151": 0.98, "Cl148–H149": 2.17, "O150–H151": 2.82, "Si85–O78": 3.9}, "angles_deg": {"H149–Cl148–Si85": 57, "O78–Si85–Cl148": 64, "Cl148–H149–O150": 115, "H151–O150–H149": 65, "O150–H151–O78": 112, "Si85–O78–H151": 74}, "stiff_vibrations_per_cm": [1510, 1634, 3446, 3462], "bonded_neighbours_Å": {"O78": "H151 0.98, Si66 1.63", "Si85": "O150 1.73, Cl146 2.02, Cl144 2.04, Cl145 2.09, Cl148 2.58", "Cl148": "Si85 2.58", "H149": "O150 0.98", "O150": "H149 0.98, H152 1.10, Si85 1.73", "H151": "O78 0.98"}, "bader_charges_e": {"O78": -1.5, "Si85": 2.93, "Cl148": -0.7, "H149": 0.71, "O150": -1.47, "H151": 0.7}, "gap_eV": {"r²SCAN+rVV10": 5.22, "HSE06-D3(BJ)": 6.12}, "dipole_e_Å": -0.39}, {"state": "the path's end", "is": "a minimum", "energy_eV": -0.67, "lengths_Å": {"Si85–Cl148": 2.3, "O150–H149": 0.98, "O78–H151": 0.98, "Cl148–H149": 2.37, "O150–H151": 2.85, "Si85–O78": 3.76}, "stiff_vibrations_per_cm": [1589, 2336, 3473, 3568], "bonded_neighbours_Å": {"O78": "H151 0.98, Si66 1.63", "Si85": "O150 1.78, Cl146 2.04, Cl144 2.07, Cl145 2.13, Cl148 2.30", "Cl148": "Si85 2.30", "H149": "O150 0.98", "O150": "H149 0.98, H152 1.05, Si85 1.78", "H151": "O78 0.98"}, "bader_charges_e": {"O78": -1.5, "Si85": 2.93, "Cl148": -0.72, "H149": 0.69, "O150": -1.45, "H151": 0.69}, "gap_eV": {"r²SCAN+rVV10": 5.26, "HSE06-D3(BJ)": 6.18}, "dipole_e_Å": -0.5, "other_bonds_since_the_reactants": "Si85–O150 formed"}, {"state": "the surface after the step", "is": "a minimum", "lengths_Å": {"O78–H151": 0.98}, "stiff_vibrations_per_cm": [3430], "bonded_neighbours_Å": {"O78": "H151 0.98, Si66 1.63", "H151": "O78 0.98"}, "bader_charges_e": {"O78": -1.5, "H151": 0.7}, "gap_eV": {"r²SCAN+rVV10": 6.25, "HSE06-D3(BJ)": 7.43}, "band_edges_from_the_vacuum_eV": {"r²SCAN+rVV10": {"highest_filled": -8.14, "lowest_empty": -1.89}, "HSE06-D3(BJ)": {"highest_filled": -9.07, "lowest_empty": -1.64}}, "dipole_e_Å": -0.02}, {"state": "the first leaving gas", "is": "a molecule of H₂O", "lengths_Å": {"O150–H149": 0.96}, "stiff_vibrations_per_cm": [1637, 3783, 3886], "bonded_neighbours_Å": {"H149": "O150 0.96", "O150": "H152 0.96, H149 0.96"}, "bader_charges_e": {"H149": 0.62, "O150": -1.24}, "homo_lumo_gap_eV": {"r²SCAN+rVV10": 7.19, "HSE06-D3(BJ)": 7.96}}, {"state": "the second leaving gas", "is": "a molecule of SiCl₄", "lengths_Å": {"Si85–Cl148": 2.02}, "bonded_neighbours_Å": {"Si85": "Cl144 2.02, Cl148 2.02, Cl145 2.02, Cl146 2.02", "Cl148": "Si85 2.02"}, "bader_charges_e": {"Si85": 2.9, "Cl148": -0.73}, "homo_lumo_gap_eV": {"r²SCAN+rVV10": 7.12, "HSE06-D3(BJ)": 7.91}}]}, "structures": {"about": "Positions in Å of the reacting groups and the atoms that hold them, with the vacuum along +z. The minima and saddles are r²SCAN+rVV10's. The slab is periodic in its plane, so two bonded atoms may be printed a cell apart.", "the path's start": "Si66 4.17 0.99 12.55; O78 3.79 0.18 13.91; Si85 3.33 -0.28 15.37; Cl144 4.42 0.64 16.81; Cl145 3.53 -2.28 15.55; Cl146 1.39 0.12 15.85; Cl148 -1.97 -2.38 18.51; H149 -0.90 -2.68 17.81; O150 0.63 -2.93 16.97; H151 0.71 -2.58 16.07; H152 1.16 -3.73 16.97", "saddle 1": "Si66 4.14 0.84 12.70; O78 3.78 -0.04 14.06; Si85 3.42 -0.18 15.63; Cl144 4.29 1.30 16.74; Cl145 4.19 -1.77 16.69; Cl146 1.42 0.06 16.00; Cl148 0.63 -3.01 17.81; H149 1.30 -2.73 16.72; O150 2.15 -2.57 15.15; H151 1.35 -2.74 14.62; H152 2.56 -3.44 15.30", "saddle 2": "Si66 4.13 0.90 12.61; O78 3.76 -0.12 13.85; Si85 3.46 -0.76 15.60; Cl144 4.36 0.92 16.45; Cl145 3.96 -1.98 17.28; Cl146 1.45 -0.37 15.88; Cl148 -0.49 2.15 17.25; H149 -0.94 1.04 16.78; O150 3.46 -2.13 14.58; H151 3.50 -1.31 13.69; H152 2.99 -2.98 14.81", "saddle 3": "Si66 4.18 0.89 12.48; O78 3.90 -0.20 13.66; Si85 2.89 -1.46 17.20; Cl144 4.15 0.14 17.21; Cl145 4.24 -2.98 17.68; Cl146 1.56 -1.59 18.72; Cl148 1.22 0.14 16.05; H149 1.65 -1.86 15.32; O150 2.42 -2.29 15.75; H151 3.05 -0.67 13.54; H152 2.45 -3.39 15.59", "the path's end": "Si66 4.17 0.88 12.50; O78 3.87 -0.21 13.66; Si85 2.72 -1.26 17.09; Cl144 4.08 0.30 17.06; Cl145 4.19 -2.76 17.45; Cl146 1.63 -1.48 18.79; Cl148 1.15 0.15 16.15; H149 1.36 -2.05 15.29; O150 2.19 -2.29 15.74; H151 3.01 -0.67 13.54; H152 2.38 -3.32 15.65"}, "notes_on_the_results": {"doubts": ["The path's start lies 0.56 eV above the adsorbed complex. No path up to it was converged, so a higher saddle may lie there."]}, "run_times": ["search for the lowest product with the learned potential PET-MAD and D3(BJ), 3 runs (147 to 152 atoms): 540 to 713 s each on 16 vCPUs (AMD EPYC, Intel Xeon).", "relaxations with the learned potential PET-MAD and D3(BJ) (147 atoms): 567 s on 8 vCPUs (AMD EPYC).", "search for the step's paths with the learned potential PET-MAD and D3(BJ) (152 atoms): 12,546 s on 16 vCPUs (AMD EPYC).", "starts for a second search with the learned potential PET-MAD and D3(BJ) (152 atoms): 672 s on 8 vCPUs (AMD EPYC).", "searches for saddles and their ends with a learned potential, and not DFT (152 atoms): 256 s on one shared H100.", "single points on a second search's paths with the learned potential PET-MAD and D3(BJ) (152 atoms): 293 s on 4 vCPUs (AMD EPYC).", "first guesses at the step's saddles with the learned potential PET-MAD and D3(BJ) (149 atoms): 689 s on 16 vCPUs (AMD EPYC).", "relaxations with a learned potential, and not DFT (144 atoms): 26 s on one shared H100.", "checks of the proposed structures with the learned potential PET-MAD and D3(BJ) (149 atoms): 49 s on 8 vCPUs (AMD EPYC).", "search for adsorbed complexes with the learned potential PET-MAD and D3(BJ), 2 runs (152 atoms): 1,078 to 1,315 s each on 16 vCPUs (AMD EPYC, Intel Xeon).", "single points of a molecule or a capped cluster in HSE06-D3(BJ), ωB97M-V, r²SCAN+rVV10, in a triple-zeta basis, in PySCF, 12 runs (2 to 14 atoms): 6 to 164 s each on 8 vCPUs (AMD EPYC, Intel Xeon).", "CCSD(T) of a molecule or a capped cluster in a triple-zeta basis, with MP2 in a quadruple-zeta one, in PySCF, 6 runs (2 to 9 atoms): 6 to 118 s each on 8 vCPUs (AMD EPYC, Intel Xeon).", "CCSD(T) of a molecule or a capped cluster in a triple-zeta basis, with MP2 in a quadruple-zeta one, in PySCF, 6 runs (14 atoms): 439 to 889 s each on 16 vCPUs (AMD EPYC)."]}